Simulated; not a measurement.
{"formula": "KIO4", "space_group": "I4_1/a", "property": "band gap under pressure", "method": {"name": "r²SCAN, from cells of slightly less and more volume with the shape and atoms relaxed, at 0 K", "program": "dft", "known_error": "In our tests of r²SCAN on nine mostly stiff crystals without moments, the gap's dE/d ln V was on average 1.0 eV from the measured one and its dE/dP 7 meV per GPa, though a soft crystal's error per GPa can be many times that."}, "notes": ["The slopes leave out spin–orbit coupling, which can change them.", "The remaining notes are on the crystal's structure and ground state.", "The gap in r²SCAN is typically 20 to 30% too narrow, by our tests."], "caution": "Some of these results are doubtful; see the notes after them.", "values": {"gap_slope_with_pressure_meV_per_GPa": -7.0, "gap_slope_with_log_volume_eV": 0.18, "least_direct_gap_slope_with_log_volume_eV": 0.24, "hydrostatic_bulk_modulus_GPa": 26.1}, "structure": {"origin_choice": 2, "cell": {"a": 5.746, "c": 12.481}, "sites": [["K", "4a", 0, 0.25, 0.125], ["I", "4b", 0, 0.25, 0.625], ["O", "16f", 0.1334, 0.0314, 0.7046]], "relaxed_in": "r²SCAN", "starting_structure": "a calculated one from the Materials Project"}, "ground_state": {"method": "r²SCAN", "program": "dft", "energy_above_hull_meV_per_atom": 78, "band_gap_eV": 3.14, "band_gap_with_spin_orbit_eV": 3.14, "magnetic_order": "none"}, "notes_on_the_results": {"notes": ["With 2% less and more volume (steps of 0.02 in ln V), and the shape and atoms relaxed, the pressure changes by +0.55 and −0.50 GPa, which is a bulk modulus of 26.1 GPa. Each 1% of volume changes a by 0.31% and c by 0.38%.", "The r²SCAN gap changes by −4 meV when squeezed and by +3 meV when stretched, so dE/d ln V is 0.18 eV and dE/dP is −7.0 meV per GPa.", "The least direct gap changes by −5 meV when squeezed and by +4 meV when stretched, so its dE/d ln V is 0.24 eV and its dE/dP is −9.1 meV per GPa.", "A slope of under 1 eV in the volume is within the method's error, so even its sign is unsure."]}, "run_times": {"this_property": ["r²SCAN relaxation in a fixed cell, 5 runs (12 atoms, 200 k-points): from 7 s (1 step) to 13 s (4 steps) on 16 vCPUs (AMD EPYC), summing to 46 s.", "r²SCAN single point with band energies, 3 runs (12 atoms, 4×4×4 k-mesh, bands at 45 k-points): 11 to 13 s each on 4 vCPUs (AMD EPYC), summing to 37 s.", "Together these used 15 vCPU-minutes."]}}